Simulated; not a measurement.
{"material": "Pb(111) on BN(0001) (layered boron nitride structure)", "family": "metal films on covalent crystals", "design": {"metal": "Pb(111)", "substrate": "hBN(0001)"}, "interface": "Pb(111) on BN(0001) (layered boron nitride structure)", "metal_structure": "fcc", "model": "A clean film on a clean face, at 0 K. It is strained to a common cell with at least six of its atoms to a layer, and never to a smaller one or a multiple of that, even where the two lattices match, so it usually meets the face at many different sites. The work of adhesion is the work to part them, or twice the metal's surface energy if that is less. The contact angle follows from it by the Young–Dupré equation.", "method": "r²SCAN+rVV10 with PAW at 450 eV, in the DFT code. The learned potential PET-MAD searched for the face's reconstruction and the film's placing, and DFT relaxed the lowest that it found, with the ceramic's lower half held and the film's outer layers rigid. There is no dipole correction. Each material's crystal and surface energy, and an insulator's band edges, were calculated once beforehand, and aren't among this design's timed runs.", "check_against_measurements": {"summary": "This method failed its check. The work of adhesion was compared with published wetting, mostly read at second hand. Nearly all is of liquid drops, whose works were divided by 0.78, the median ratio of the liquids' measured tensions to the calculated surface energies. On 27 pairs, changes were 0.65 J/m² off, where 0.45 was allowed and predicting none gives 0.61, and the values were 0.7 J/m² too high on average, perhaps because the measured faces were oxidised. Changes of metal on one crystal were 0.44 off, against 0.70, and changes of crystal 0.92, against 0.36. The angle was not scored, and the height and the barrier are unchecked. Only six of the listed crystals were compared, and no film of Sb, Bi or a compound.", "properties": {}}, "caution": "Some of these results are doubtful; see the notes after them.", "work_of_adhesion_J_per_m2": 0.34, "work_to_part_J_per_m2": 0.34, "work_to_part_before_sides_relax_J_per_m2": 0.35, "work_to_part_by_PET_MAD_J_per_m2": 0.08, "given_back_as_sides_relax_J_per_m2": {"film": 0.0, "ceramic": 0.01}, "contact_angle_degrees": 105, "metal_surface_energy_J_per_m2": 0.47, "ceramic_surface_energy_mean_of_both_faces_J_per_m2": 0.2, "first_layer_above_highest_ceramic_atom_angstrom": 3.71, "first_layer_to_nearest_ceramic_atom": {"Pb–B": {"least_angstrom": 3.74, "mean_angstrom": 3.83, "film_atoms": 7, "film_atoms_near_the_least": 7, "near_means_within_angstrom": 0.35}, "Pb–N": {"least_angstrom": 3.73, "mean_angstrom": 3.83, "film_atoms": 7, "film_atoms_near_the_least": 7, "near_means_within_angstrom": 0.35}}, "in_the_top_angstrom_of_a_cell_of_the_bare_face": "1 N and 1 B", "area_angstrom2": 70.4, "film_principal_strains": [-0.0272, -0.0272], "angle_as_laid_between_film_shortest_in_plane_bond_and_face_shortest_repeat_degrees": 5.2, "k_mesh": [3, 3, 1], "electron_barrier_with_HSE06_edges_eV": 2.51, "ceramic_HSE06_gap_on_its_mesh_eV": 5.73, "barrier_range_over_the_middle_atoms_eV": 0.05, "barrier_definition": "The bulk's HSE06 conduction edge, lined up on the electrostatic potential at the slab's middle atoms, less the slab's r²SCAN+rVV10 Fermi level. The range is the span of those atoms' line-ups. That span is between single sites of a thin, relaxed slab, and isn't the mean's error. In 173 test designs the innermost atoms alone moved the mean by at most about 0.25 eV.", "bulk_HSE06_and_r2SCAN_edges_seconds_on_16_CPUs": 17, "structure_relaxed_by_PET_MAD": {"cell_angstrom": [[-6.251, -6.497, 0.0], [2.501, -8.662, 0.0], [0.0, 0.0, 34.17]], "elements": ["B", "B", "B", "B", "B", "B", "B", "B", "B", "B", "B", "B", "B", "N", "N", "N", "N", "N", "N", "N", "N", "N", "N", "N", "N", "N", "B", "B", "B", "B", "B", "B", "B", "B", "B", "B", "B", "B", "B", "N", "N", "N", "N", "N", "N", "N", "N", "N", "N", "N", "N", "N", "B", "B", "B", "B", "B", "B", "B", "B", "B", "B", "B", "B", "B", "N", "N", "N", "N", "N", "N", "N", "N", "N", "N", "N", "N", "N", "B", "B", "B", "B", "B", "B", "B", "B", "B", "B", "B", "B", "B", "N", "N", "N", "N", "N", "N", "N", "N", "N", "N", "N", "N", "N", "Pb", "Pb", "Pb", "Pb", "Pb", "Pb", "Pb", "Pb", "Pb", "Pb", "Pb", "Pb", "Pb", "Pb", "Pb", "Pb", "Pb", "Pb", "Pb", "Pb", "Pb", "Pb", "Pb", "Pb", "Pb", "Pb", "Pb", "Pb"], "positions_angstrom": [[-1.24, -12.267, 5.502], [-2.49, -10.101, 5.502], [-3.741, -7.936, 5.502], [0.01, -10.101, 5.502], [-1.24, -7.936, 5.502], [-2.49, -5.77, 5.502], [1.26, -7.936, 5.502], [0.01, -5.77, 5.502], [-1.24, -3.605, 5.502], [-3.741, -12.267, 5.502], [-4.991, -10.101, 5.502], [0.01, -1.439, 5.502], [-4.991, -5.77, 5.502], [-2.49, -11.545, 5.5], [-3.74, -9.38, 5.5], [-4.991, -7.214, 5.5], [-1.24, -9.38, 5.5], [-2.49, -7.214, 5.5], [-3.74, -5.048, 5.5], [0.01, -7.214, 5.5], [-1.24, -5.048, 5.5], [-2.49, -2.883, 5.5], [1.26, -5.048, 5.5], [0.01, -2.883, 5.5], [1.26, -9.38, 5.5], [-3.74, -13.711, 5.5], [-2.5, -11.549, 8.813], [-3.751, -9.384, 8.813], [-5.001, -7.218, 8.813], [-1.25, -9.384, 8.813], [-2.5, -7.218, 8.813], [-3.751, -5.053, 8.813], [0.0, -7.218, 8.813], [-1.25, -5.053, 8.813], [-2.5, -2.887, 8.813], [1.25, -5.053, 8.813], [0.0, -2.887, 8.813], [1.25, -9.384, 8.813], [-3.751, -13.715, 8.813], [-1.25, -12.271, 8.813], [-2.5, -10.106, 8.813], [-3.751, -7.94, 8.813], [0.0, -10.106, 8.813], [-1.25, -7.94, 8.813], [-2.5, -5.775, 8.813], [1.25, -7.94, 8.813], [0.0, -5.775, 8.813], [-1.25, -3.609, 8.813], [-3.751, -12.271, 8.813], [-5.001, -10.106, 8.813], [0.0, -1.444, 8.813], [-5.001, -5.775, 8.813], [-1.264, -12.266, 12.374], [-2.514, -10.1, 12.374], [-3.765, -7.935, 12.374], [-0.014, -10.1, 12.374], [-1.264, -7.935, 12.374], [-2.514, -5.77, 12.375], [1.236, -7.935, 12.373], [-0.014, -5.77, 12.379], [-1.264, -3.604, 12.38], [-3.765, -12.266, 12.374], [-5.015, -10.1, 12.379], [-0.014, -1.438, 12.375], [-5.015, -5.77, 12.371], [-2.515, -11.544, 12.374], [-3.765, -9.378, 12.376], [-5.015, -7.213, 12.373], [-1.265, -9.379, 12.374], [-2.515, -7.213, 12.374], [-3.765, -5.048, 12.374], [-0.014, -7.213, 12.375], [-1.265, -5.048, 12.382], [-2.515, -2.882, 12.379], [1.236, -5.048, 12.379], [-0.014, -2.882, 12.382], [1.236, -9.378, 12.374], [-3.765, -13.71, 12.371], [-2.518, -11.537, 15.958], [-3.77, -9.37, 15.963], [-5.02, -7.205, 15.944], [-1.268, -9.37, 15.976], [-2.519, -7.205, 15.96], [-3.769, -5.04, 15.947], [-0.018, -7.204, 15.965], [-1.268, -5.04, 15.966], [-2.519, -2.875, 15.971], [1.232, -5.039, 15.96], [-0.019, -2.874, 15.964], [1.232, -9.37, 15.962], [-3.768, -13.701, 15.942], [-1.268, -12.259, 15.956], [-2.519, -10.092, 15.97], [-3.77, -7.926, 15.951], [-0.019, -10.092, 15.98], [-1.268, -7.926, 15.971], [-2.518, -5.762, 15.954], [1.232, -7.926, 15.952], [-0.018, -5.761, 15.965], [-1.268, -3.596, 15.971], [-3.769, -12.257, 15.948], [-5.02, -10.092, 15.963], [-0.019, -1.43, 15.951], [-5.019, -5.761, 15.933], [-1.248, -7.412, 19.81], [0.182, -4.324, 19.777], [-4.632, -7.726, 19.777], [-3.214, -4.615, 19.773], [0.72, -10.204, 19.796], [-4.113, -13.606, 19.77], [-2.672, -10.499, 19.801], [-2.864, -8.559, 22.641], [-1.436, -5.463, 22.624], [-0.002, -2.374, 22.619], [-4.828, -5.776, 22.607], [-0.899, -11.346, 22.633], [0.535, -8.252, 22.634], [-4.295, -11.659, 22.619], [-4.48, -9.681, 25.81], [-3.052, -6.588, 25.81], [-1.623, -3.494, 25.81], [-0.194, -0.4, 25.81], [-2.516, -12.465, 25.81], [-1.087, -9.372, 25.81], [0.342, -6.278, 25.81], [-1.265, -7.413, 28.67], [0.163, -4.319, 28.67], [-4.659, -7.722, 28.67], [-3.23, -4.628, 28.67], [0.699, -10.197, 28.67], [-4.123, -13.6, 28.67], [-2.694, -10.506, 28.67]]}, "structure_relaxed_by_DFT": {"cell_angstrom": [[-6.251, -6.497, 0.0], [2.501, -8.662, 0.0], [0.0, 0.0, 34.17]], "elements": ["B", "B", "B", "B", "B", "B", "B", "B", "B", "B", "B", "B", "B", "N", "N", "N", "N", "N", "N", "N", "N", "N", "N", "N", "N", "N", "B", "B", "B", "B", "B", "B", "B", "B", "B", "B", "B", "B", "B", "N", "N", "N", "N", "N", "N", "N", "N", "N", "N", "N", "N", "N", "B", "B", "B", "B", "B", "B", "B", "B", "B", "B", "B", "B", "B", "N", "N", "N", "N", "N", "N", "N", "N", "N", "N", "N", "N", "N", "B", "B", "B", "B", "B", "B", "B", "B", "B", "B", "B", "B", "B", "N", "N", "N", "N", "N", "N", "N", "N", "N", "N", "N", "N", "N", "Pb", "Pb", "Pb", "Pb", "Pb", "Pb", "Pb", "Pb", "Pb", "Pb", "Pb", "Pb", "Pb", "Pb", "Pb", "Pb", "Pb", "Pb", "Pb", "Pb", "Pb", "Pb", "Pb", "Pb", "Pb", "Pb", "Pb", "Pb"], "positions_angstrom": [[-1.24, -12.267, 5.502], [-2.49, -10.101, 5.502], [-3.741, -7.936, 5.502], [0.01, -10.101, 5.502], [-1.24, -7.936, 5.502], [-2.49, -5.77, 5.502], [1.26, -7.936, 5.502], [0.01, -5.77, 5.502], [-1.24, -3.605, 5.502], [-3.741, -12.267, 5.502], [-4.991, -10.101, 5.502], [0.01, -1.439, 5.502], [-4.991, -5.77, 5.502], [-2.49, -11.545, 5.5], [-3.74, -9.38, 5.5], [-4.991, -7.214, 5.5], [-1.24, -9.38, 5.5], [-2.49, -7.214, 5.5], [-3.74, -5.048, 5.5], [0.01, -7.214, 5.5], [-1.24, -5.048, 5.5], [-2.49, -2.883, 5.5], [1.26, -5.048, 5.5], [0.01, -2.883, 5.5], [1.26, -9.38, 5.5], [-3.74, -13.711, 5.5], [-2.5, -11.549, 8.813], [-3.751, -9.384, 8.813], [-5.001, -7.218, 8.813], [-1.25, -9.384, 8.813], [-2.5, -7.218, 8.813], [-3.751, -5.053, 8.813], [0.0, -7.218, 8.813], [-1.25, -5.053, 8.813], [-2.5, -2.887, 8.813], [1.25, -5.053, 8.813], [0.0, -2.887, 8.813], [1.25, -9.384, 8.813], [-3.751, -13.715, 8.813], [-1.25, -12.271, 8.813], [-2.5, -10.106, 8.813], [-3.751, -7.94, 8.813], [0.0, -10.106, 8.813], [-1.25, -7.94, 8.813], [-2.5, -5.775, 8.813], [1.25, -7.94, 8.813], [0.0, -5.775, 8.813], [-1.25, -3.609, 8.813], [-3.751, -12.271, 8.813], [-5.001, -10.106, 8.813], [0.0, -1.444, 8.813], [-5.001, -5.775, 8.813], [-1.262, -12.265, 12.214], [-2.512, -10.1, 12.214], [-3.763, -7.934, 12.214], [-0.012, -10.1, 12.214], [-1.262, -7.934, 12.214], [-2.512, -5.769, 12.214], [1.238, -7.934, 12.214], [-0.012, -5.769, 12.214], [-1.262, -3.603, 12.214], [-3.763, -12.265, 12.214], [-5.013, -10.1, 12.214], [-0.012, -1.438, 12.214], [-5.013, -5.769, 12.214], [-2.512, -11.543, 12.215], [-3.763, -9.378, 12.214], [-5.013, -7.212, 12.214], [-1.262, -9.378, 12.214], [-2.512, -7.212, 12.214], [-3.763, -5.047, 12.215], [-0.012, -7.212, 12.214], [-1.262, -5.047, 12.214], [-2.512, -2.881, 12.214], [1.238, -5.047, 12.215], [-0.012, -2.881, 12.214], [1.238, -9.378, 12.214], [-3.763, -13.709, 12.215], [-2.518, -11.541, 15.581], [-3.768, -9.374, 15.585], [-5.019, -7.209, 15.584], [-1.267, -9.375, 15.578], [-2.518, -7.209, 15.584], [-3.768, -5.044, 15.581], [-0.017, -7.209, 15.579], [-1.268, -5.043, 15.58], [-2.518, -2.878, 15.576], [1.233, -5.044, 15.581], [-0.018, -2.878, 15.58], [1.233, -9.374, 15.576], [-3.768, -13.706, 15.581], [-1.268, -12.262, 15.578], [-2.518, -10.096, 15.582], [-3.768, -7.931, 15.587], [-0.017, -10.096, 15.57], [-1.268, -7.931, 15.581], [-2.518, -5.766, 15.581], [1.233, -7.931, 15.577], [-0.018, -5.765, 15.579], [-1.268, -3.6, 15.576], [-3.768, -12.262, 15.58], [-5.018, -10.096, 15.582], [-0.018, -1.434, 15.578], [-5.018, -5.765, 15.58], [-1.269, -7.423, 19.281], [0.166, -4.327, 19.295], [-4.655, -7.728, 19.298], [-3.229, -4.63, 19.294], [0.695, -10.199, 19.29], [-4.121, -13.604, 19.298], [-2.7, -10.509, 19.306], [-2.861, -8.544, 22.095], [-1.434, -5.454, 22.086], [-0.002, -2.358, 22.094], [-4.829, -5.76, 22.099], [-0.895, -11.332, 22.096], [0.53, -8.24, 22.086], [-4.295, -11.644, 22.103], [-4.462, -9.684, 25.127], [-3.034, -6.59, 25.127], [-1.605, -3.497, 25.127], [-0.176, -0.403, 25.127], [-2.498, -12.468, 25.127], [-1.069, -9.375, 25.127], [0.36, -6.281, 25.127], [-1.247, -7.415, 27.987], [0.181, -4.322, 27.987], [-4.641, -7.725, 27.987], [-3.212, -4.631, 27.987], [0.717, -10.2, 27.987], [-4.105, -13.603, 27.987], [-2.676, -10.509, 27.987]]}, "notes_on_the_results": {"known_limit": "The work to part is the strained film's, while the metal's surface energy is the unstrained one. The contact angle, the cap on the work of adhesion and any interface energy therefore mix the two, and may be biased where the strain changes the film's area by over 5%, as it does in this cell. The size of that bias wasn't calculated. "}, "run_times": ["search of a film's placings with PET-MAD (132 atoms): 135 s on 16 vCPUs (AMD EPYC).", "r²SCAN+rVV10 relaxation of a slab, 5 runs (28 to 132 atoms): 50 to 565 s each on 16 vCPUs (AMD EPYC, Intel Xeon).", "r²SCAN+rVV10 levels of a slab (132 atoms): 128 s on 16 vCPUs (AMD EPYC)."]}